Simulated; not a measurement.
{"formula": "BiCrTiO6", "space_group": "P4_2nm", "property": "phonon spectrum", "method": {"name": "harmonic phonons by finite displacements in r²SCAN+U", "program": "The DFT code for the forces and phonopy 4.13 for the interpolation, with our own scripts for the force constants and sums", "known_error": "In our tests of r²SCAN on magnetic insulators, mostly with a U, the highest optical frequency at Γ, without any longitudinal shift, was typically 1% from the measured one and at worst 35% (17 crystals), and the entropy, which lacks the spins' part, up to 22% too low (4)."}, "notes": ["The force constants are from frozen waves at 6 distinct wavevectors, on a superlattice that is at least 9 Å across.", "The LO–TO splitting is from Born charges and ε∞ found by perturbation theory with PBEsol+U, on the crystal as relaxed in PBEsol+U, with a U of 2.8 eV on Cr, so the longitudinal modes and the highest frequency are less sure than the rest.", "On a superlattice under 10 Å across the displacements may be off by 5% or more, since it has few of the long waves on which they rest.", "The sums over the modes are given whether or not the crystal survives to each temperature, and leave out anharmonicity, thermal expansion and the spins' part.", "An instability between the calculated wavevectors could be missed, as could a weak one to a uniform strain.", "The Debye temperature is that of a Debye spectrum with the same mean frequency, and can lie far from the usual one, which rests on the sound waves.", "The dispersion's lines are in the reciprocal axes of the conventional cell, and run from Γ up to the wave that doubles the primitive cell. A point with * is interpolated, which is least sure for the lowest branches, and can make a real mode imaginary. At ζ = 0 the longitudinal modes have their shift for that direction. On a superlattice under 10 Å across, a low mode with * can be off by half or more, as one was in our test of HfVGe.", "The vibrations are calculated without spin–orbit coupling, which can shift them with such heavy atoms.", "The remaining notes are on the crystal's structure and ground state.", "In our tests on oxides, the gap in r²SCAN with a U missed measured ones by 0.5 eV on average, and was about as often too wide as too narrow.", "r²SCAN+U can choose the wrong magnetic order, or give one to a crystal that really has none."], "values": {"has_imaginary_modes": false, "highest_frequency_cm-1": 743, "optical_frequencies_at_gamma_cm-1": [73, 73, 119, 141, 166, 166, 190, 190, 212, 220, 238, 238, 256, 256, 278, 278, 279, 279, 311, 311, 312, 321, 333, 334, 334, 344, 376, 415, 415, 430, 460, 460, 488, 496, 496, 499, 500, 500, 505, 505, 548, 553, 553, 563, 591, 597, 627, 638, 649, 719, 743], "frequencies_at_zone_boundary_cm-1": {"Z": [57, 57, 61, 61, 126, 126, 147, 147, 151, 151, 203, 203, 239, 239, 244, 244, 263, 263, 273, 273, 280, 280, 312, 312, 333, 333, 358, 358, 366, 366, 419, 419, 452, 452, 495, 495, 496, 496, 501, 501, 504, 504, 554, 554, 557, 557, 591, 591, 630, 630, 658, 658, 732, 732], "M": [64, 64, 89, 89, 114, 114, 174, 174, 188, 188, 225, 225, 230, 230, 251, 251, 263, 263, 276, 276, 286, 286, 287, 287, 312, 312, 359, 359, 374, 374, 432, 432, 441, 441, 471, 471, 479, 479, 504, 504, 509, 509, 510, 510, 516, 516, 558, 558, 638, 638, 676, 676, 740, 740], "A": [64, 64, 91, 91, 142, 148, 153, 153, 218, 218, 226, 234, 234, 236, 250, 251, 251, 251, 258, 258, 261, 265, 268, 281, 320, 320, 374, 378, 379, 379, 427, 440, 440, 458, 462, 462, 482, 485, 499, 503, 503, 509, 509, 512, 515, 515, 559, 559, 630, 646, 669, 687, 735, 741], "X": [98, 98, 112, 112, 130, 130, 168, 168, 188, 188, 199, 199, 220, 220, 232, 232, 251, 251, 283, 283, 304, 304, 307, 307, 328, 328, 353, 353, 380, 380, 416, 416, 456, 456, 475, 475, 485, 485, 501, 501, 504, 504, 550, 550, 584, 584, 585, 585, 616, 616, 663, 663, 735, 735], "R": [102, 102, 111, 111, 138, 138, 164, 164, 182, 182, 209, 209, 226, 226, 249, 249, 259, 259, 266, 266, 282, 282, 303, 303, 328, 328, 349, 349, 376, 376, 419, 419, 458, 458, 481, 481, 487, 487, 499, 499, 505, 505, 553, 553, 580, 580, 587, 587, 607, 607, 676, 676, 728, 728]}, "dispersion_cm-1": {"(ζ, 0, 0)": {"ζ = 0": [0, 0, 0, 73, 73, 119, 141, 166, 169, 190, 200, 212, 220, 238, 256, 256, 278, 278, 279, 279, 290, 311, 312, 317, 321, 333, 334, 344, 370, 376, 415, 423, 430, 460, 461, 488, 496, 496, 499, 500, 500, 505, 531, 548, 553, 563, 591, 597, 627, 638, 649, 673, 719, 743], "ζ = 1/4*": [63, 84, 88, 92, 105, 124, 145, 173, 177, 182, 191, 216, 218, 227, 237, 244, 262, 271, 286, 291, 303, 304, 312, 312, 319, 336, 339, 351, 367, 373, 417, 435, 447, 448, 468, 479, 484, 495, 496, 499, 505, 510, 536, 544, 554, 586, 589, 604, 627, 627, 634, 679, 723, 742], "ζ = 1/2": [98, 98, 112, 112, 130, 130, 168, 168, 188, 188, 199, 199, 220, 220, 232, 232, 251, 251, 283, 283, 304, 304, 307, 307, 328, 328, 353, 353, 380, 380, 416, 416, 456, 456, 475, 475, 485, 485, 501, 501, 504, 504, 550, 550, 584, 584, 585, 585, 616, 616, 663, 663, 735, 735]}, "(ζ, ζ, 0)": {"ζ = 0": [0, 0, 0, 73, 73, 119, 141, 166, 169, 190, 200, 212, 220, 238, 256, 256, 278, 278, 279, 279, 290, 311, 312, 317, 321, 333, 334, 344, 370, 376, 415, 423, 430, 460, 461, 488, 496, 496, 499, 500, 500, 505, 531, 548, 553, 563, 591, 597, 627, 638, 649, 673, 719, 743], "ζ = 1/4*": [63, 75, 79, 110, 118, 128, 167, 173, 185, 188, 197, 216, 220, 222, 241, 255, 262, 264, 272, 280, 287, 297, 309, 314, 326, 331, 341, 349, 376, 376, 425, 429, 442, 452, 467, 475, 481, 490, 498, 501, 509, 516, 516, 538, 554, 567, 578, 589, 607, 643, 652, 686, 729, 742], "ζ = 1/2": [64, 64, 89, 89, 114, 114, 174, 174, 188, 188, 225, 225, 230, 230, 251, 251, 263, 263, 276, 276, 286, 286, 287, 287, 312, 312, 359, 359, 374, 374, 432, 432, 441, 441, 471, 471, 479, 479, 504, 504, 509, 509, 510, 510, 516, 516, 558, 558, 638, 638, 676, 676, 740, 740]}, "(0, 0, ζ)": {"ζ = 0": [0, 0, 0, 73, 73, 119, 141, 166, 166, 190, 190, 212, 220, 238, 238, 256, 256, 278, 279, 279, 281, 311, 311, 312, 321, 334, 334, 344, 366, 376, 415, 415, 460, 460, 488, 496, 496, 498, 500, 500, 505, 505, 547, 553, 553, 563, 591, 596, 627, 631, 642, 649, 719, 743], "ζ = 1/4*": [33, 33, 69, 71, 71, 128, 146, 155, 155, 182, 198, 198, 239, 239, 250, 251, 258, 258, 267, 277, 277, 306, 312, 312, 334, 334, 336, 354, 365, 373, 417, 417, 456, 456, 490, 496, 496, 497, 500, 500, 505, 505, 551, 554, 554, 561, 590, 593, 627, 632, 648, 655, 723, 740], "ζ = 1/2": [57, 57, 61, 61, 126, 126, 147, 147, 151, 151, 203, 203, 239, 239, 244, 244, 263, 263, 273, 273, 280, 280, 312, 312, 333, 333, 358, 358, 366, 366, 419, 419, 452, 452, 495, 495, 496, 496, 501, 501, 504, 504, 554, 554, 557, 557, 591, 591, 630, 630, 658, 658, 732, 732]}}, "density_of_states": {"bin_width_cm-1": 40, "percent_of_modes": [0, 2, 6, 4, 7, 8, 10, 8, 6, 4, 4, 7, 13, 5, 5, 3, 3, 1, 4]}, "mean_frequency_cm-1": 373, "mean_frequency_by_element_cm-1": {"Bi": 153, "Cr": 305, "Ti": 281, "O": 436}, "debye_temperature_of_the_mean_frequency_K": 715, "widest_gap_cm-1": 30, "branch_groups": [{"branches": 30, "range_cm-1": [0, 390], "kinetic_energy_percent": {"O": 46, "Bi": 19, "Ti": 18, "Cr": 17}}, {"branches": 22, "range_cm-1": [413, 689], "kinetic_energy_percent": {"O": 92}}, {"branches": 2, "range_cm-1": [719, 743], "kinetic_energy_percent": {"O": 97}}], "zero_point_energy_meV_per_atom": 69.3, "vibrational_free_energy_meV_per_atom": {"50 K": 69, "100 K": 68, "200 K": 61, "298 K": 46, "600 K": -34, "1000 K": -195}, "vibrational_entropy_J_per_K_mol_atoms": {"50 K": 0.9, "100 K": 3.6, "200 K": 10.8, "298 K": 17.5, "600 K": 32.4, "1000 K": 44.5}, "isochoric_heat_capacity_J_per_K_mol_atoms": {"50 K": 2.1, "100 K": 6.6, "200 K": 14.5, "298 K": 18.8, "600 K": 23.1, "1000 K": 24.2}, "isochoric_specific_heat_at_298_K_J_per_g_K": 0.417, "mean_on_site_force_constant_N_per_m": {"Bi": 437, "Cr": 328, "Ti": 265, "O": 204}, "rms_displacement_along_one_axis_at_298_K_Å": {"Bi": 0.058, "Cr": 0.056, "Ti": 0.066, "O": 0.075}, "rms_displacement_along_one_axis_at_0_K_Å": {"Bi": 0.027, "Cr": 0.036, "Ti": 0.04, "O": 0.054}, "rms_displacement_by_axis_at_298_K_Å": {"Bi": {"c": 0.051, "perpendicular to c": 0.061}, "Cr": {"c": 0.052, "perpendicular to c": 0.058}, "Ti": {"c": 0.058, "perpendicular to c": 0.07}, "O": {"c": 0.066, "perpendicular to c": 0.08}}}, "structure": {"cell": {"a": 4.688, "c": 9.299}, "sites": [["Bi", "2a", 0, 0, 0], ["Cr", "2a", 0, 0, 0.3331], ["Ti", "2a", 0, 0, 0.6646], ["O", "4c", 0.1829, 0.1829, 0.5024], ["O", "4c", 0.1995, 0.1995, 0.8241], ["O", "4c", 0.2002, 0.2002, 0.1754]], "relaxed_in": "r²SCAN+U (U = 1 eV on Cr and 1.4 eV on Ti)", "starting_structure": "a calculated one from the Alexandria database"}, "ground_state": {"method": "r²SCAN+U", "program": "dft", "energy_above_hull_meV_per_atom": 96, "magnetic_order": "antiferromagnetic"}, "notes_on_the_results": {"notes": ["The optical frequencies at Γ are without the shift of the longitudinal modes, which takes none above the highest.", "The zone's boundary is listed only where a wave doubles the cell. The softest mode there has 71% of its kinetic energy on Bi, 12% on Ti and 11% on O, and moves the atoms mostly perpendicular to c. Bi moves furthest.", "The forces are those of its calculated antiferromagnetic order at 0 K."]}, "run_times": {"this_property": ["r²SCAN+U single point, 75 runs (spin-polarised): from 43 s (18 atoms, 512 k-points) to 5.9 min (36 atoms, 256 k-points) on 16 vCPUs (AMD EPYC), summing to 4.2 h.", "PBEsol+U single point, 8 runs (18 atoms, spin-polarised): from 12 s (32 k-points, light settings) to 39 s (192 k-points) on 4 vCPUs (AMD EPYC), summing to 2.5 min.", "PBEsol+U single point (18 atoms, 256 k-points, spin-polarised): 19 s on 16 vCPUs (AMD EPYC).", "PBEsol+U relaxation (18 atoms, 100 k-points, spin-polarised, 6 steps): 16 s on 16 vCPUs (AMD EPYC).", "PBEsol+U search for the lowest filling of the orbitals (18 atoms, 18 k-points, spin-polarised, light settings): 12 s on 4 vCPUs (AMD EPYC).", "PBEsol+U single point with band energies (18 atoms, 192 k-points, bands at 103 k-points, spin-polarised): 27 s on 16 vCPUs (AMD EPYC).", "PBEsol+U single point with band energies (18 atoms, 192 k-points, bands at 4 k-points, spin-polarised): 31 s on 4 vCPUs (AMD EPYC).", "PBEsol+U DFPT permittivity and Born charges with their ground state (18 atoms, 192 k-points, further k-points of its own for the field's response, spin-polarised): 96 s on 16 vCPUs (AMD EPYC).", "phonopy, phonon spectrum and thermal properties from given force constants (18 atoms): 3 s on 4 vCPUs (AMD EPYC).", "phonopy, phonon density of states from given force constants (18 atoms): 2 s on 4 vCPUs (AMD EPYC).", "phonopy, phonon dispersion from given force constants (18 atoms): 1 s on 4 vCPUs (AMD EPYC).", "Together these used 68 vCPU-hours."]}}